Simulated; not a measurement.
{"formula": "Ca2CoF6", "space_group": "P2_1/c", "property": "phonon spectrum", "method": {"name": "harmonic phonons by finite displacements in r²SCAN+U", "program": "The DFT code for the forces and phonopy 4.13 for the interpolation, with our own scripts for the force constants and sums", "known_error": "In our tests of r²SCAN on magnetic insulators, mostly with a U, the highest optical frequency at Γ, without any longitudinal shift, was typically 1% from the measured one and at worst 35% (17 crystals), and the entropy, which lacks the spins' part, up to 22% too low (4)."}, "notes": ["The force constants are from frozen waves at 8 distinct wavevectors, on a superlattice that is at least 10 Å across.", "The LO–TO splitting is from Born charges and ε∞ found by perturbation theory with PBEsol+U, on the crystal as relaxed in PBEsol+U, with a U of 3.32 eV on Co, so the longitudinal modes and the highest frequency are less sure than the rest.", "The optical frequencies at Γ are without the shift of the longitudinal modes.", "The sums over the modes are given whether or not the crystal survives to each temperature, and leave out anharmonicity, thermal expansion and the spins' part.", "An instability between the calculated wavevectors could be missed, as could a weak one to a uniform strain.", "The Debye temperature is that of a Debye spectrum with the same mean frequency, and can lie far from the usual one, which rests on the sound waves.", "The dispersion's lines are in the reciprocal axes of the conventional cell, and run from Γ up to the wave that doubles the primitive cell. A point with * is interpolated, which is least sure for the lowest branches, and can make a real mode imaginary. At ζ = 0 the longitudinal modes have their shift for that direction.", "Wavevectors q are in the reciprocal axes of the conventional cell.", "The remaining notes are on the crystal's structure and ground state.", "In our tests on five chlorides and bromides, the gap in r²SCAN with a U was up to 1.5 eV too narrow. We have tested no fluoride, whose gap may be several eV too narrow.", "r²SCAN+U can choose the wrong magnetic order, or give one to a crystal that really has none."], "caution": "The crystal's structure or ground state is in some doubt; see the notes after the results.", "structure": {"cell": {"a": 5.475, "b": 5.779, "c": 8.929, "beta": 118.87}, "sites": [["Ca", "4e", 0.3101, 0.0899, 0.7668], ["Co", "2a", 0, 0, 0], ["F", "4e", 0.0595, 0.085, 0.231], ["F", "4e", 0.2628, 0.7192, 0.0972], ["F", "4e", 0.3577, 0.1741, 0.056]], "relaxed_in": "r²SCAN+U (U = 2.3 eV on Co)", "starting_structure": "a calculated one from the Alexandria database"}, "values": {"has_imaginary_modes": false, "highest_frequency_cm-1": 504, "optical_frequencies_at_gamma_cm-1": [96, 97, 103, 105, 123, 128, 130, 142, 163, 172, 173, 181, 191, 196, 202, 203, 206, 213, 221, 225, 227, 230, 237, 243, 245, 251, 267, 270, 281, 285, 287, 295, 296, 311, 323, 324, 326, 347, 349, 356, 358, 362, 362, 388, 392, 398, 410, 438, 438, 456, 462], "highest_longitudinal_frequency_at_gamma_cm-1": 504, "frequencies_at_zone_boundary_cm-1": {"q = (0, 0, 1/2)": [50, 50, 60, 60, 81, 81, 131, 131, 143, 143, 147, 147, 172, 172, 179, 179, 201, 201, 208, 208, 216, 216, 219, 219, 237, 237, 241, 241, 268, 268, 277, 277, 299, 299, 308, 308, 324, 324, 333, 333, 347, 347, 353, 353, 371, 371, 390, 390, 405, 405, 443, 443, 486, 486], "q = (0, 1/2, 1/2)": [58, 58, 79, 79, 104, 104, 129, 129, 153, 153, 159, 159, 167, 167, 170, 170, 206, 206, 212, 212, 214, 214, 226, 226, 239, 239, 241, 241, 258, 258, 273, 273, 289, 289, 293, 293, 312, 312, 319, 319, 339, 339, 362, 362, 390, 390, 401, 401, 407, 407, 459, 459, 473, 473], "q = (1/2, 0, 1/2)": [68, 68, 83, 83, 102, 102, 115, 115, 137, 137, 155, 155, 163, 163, 180, 180, 196, 196, 202, 202, 208, 208, 214, 214, 245, 245, 257, 257, 263, 263, 269, 269, 286, 286, 300, 300, 309, 309, 333, 333, 342, 342, 351, 351, 379, 379, 391, 391, 439, 439, 452, 452, 473, 473], "q = (0, 1/2, 0)": [71, 71, 79, 79, 106, 106, 122, 122, 147, 147, 154, 154, 165, 165, 180, 180, 199, 199, 207, 207, 217, 217, 231, 231, 234, 234, 242, 242, 257, 257, 274, 274, 279, 279, 294, 294, 309, 309, 323, 323, 345, 345, 364, 364, 380, 380, 400, 400, 430, 430, 446, 446, 478, 478], "q = (1/2, 0, 0)": [72, 81, 82, 95, 101, 104, 116, 132, 137, 142, 153, 154, 156, 159, 176, 177, 186, 190, 204, 207, 208, 210, 216, 230, 241, 247, 247, 256, 257, 261, 269, 270, 282, 296, 298, 304, 310, 315, 317, 321, 344, 348, 351, 352, 379, 385, 403, 412, 418, 431, 456, 457, 460, 472], "q = (1/2, 1/2, 0)": [74, 74, 90, 90, 108, 108, 115, 115, 119, 119, 139, 139, 149, 149, 168, 168, 189, 189, 196, 196, 216, 216, 230, 230, 236, 236, 267, 267, 270, 270, 282, 282, 295, 295, 298, 298, 325, 325, 338, 338, 352, 352, 365, 365, 374, 374, 393, 393, 418, 418, 446, 446, 459, 459], "q = (1/2, 1/2, 1/2)": [82, 82, 98, 98, 101, 101, 108, 108, 121, 121, 136, 136, 146, 146, 172, 172, 183, 183, 191, 191, 214, 214, 234, 234, 235, 235, 264, 264, 266, 266, 288, 288, 299, 299, 305, 305, 312, 312, 333, 333, 365, 365, 367, 367, 376, 376, 386, 386, 417, 417, 449, 449, 460, 460]}, "dispersion_cm-1": {"(ζ, 0, 0)": {"ζ = 0": [0, 0, 0, 96, 97, 104, 105, 123, 128, 130, 142, 163, 172, 176, 181, 194, 196, 202, 203, 211, 213, 222, 225, 227, 230, 237, 243, 245, 251, 267, 270, 285, 287, 295, 296, 305, 311, 323, 326, 346, 347, 349, 356, 362, 362, 373, 392, 392, 410, 435, 438, 456, 462, 502], "ζ = 1/4*": [47, 55, 64, 85, 95, 102, 112, 128, 130, 145, 150, 156, 170, 172, 180, 182, 188, 191, 200, 205, 213, 217, 219, 227, 238, 239, 247, 251, 259, 260, 269, 279, 288, 291, 300, 303, 317, 318, 324, 328, 344, 352, 352, 354, 381, 385, 389, 391, 423, 432, 444, 456, 458, 492], "ζ = 1/2": [72, 81, 82, 95, 101, 104, 116, 132, 137, 142, 153, 154, 156, 159, 176, 177, 186, 190, 204, 207, 208, 210, 216, 230, 241, 247, 247, 256, 257, 261, 269, 270, 282, 296, 298, 304, 310, 315, 317, 321, 344, 348, 351, 352, 379, 385, 403, 412, 418, 431, 456, 457, 460, 472]}, "(0, ζ, 0)": {"ζ = 0": [0, 0, 0, 97, 98, 103, 105, 126, 128, 130, 142, 163, 173, 173, 181, 191, 196, 203, 206, 208, 213, 221, 225, 227, 230, 241, 243, 245, 263, 267, 270, 281, 285, 290, 295, 296, 311, 323, 324, 326, 347, 349, 358, 361, 362, 388, 392, 398, 408, 438, 438, 456, 462, 504], "ζ = 1/4*": [39, 47, 74, 93, 101, 102, 108, 119, 132, 143, 146, 153, 169, 170, 186, 189, 192, 202, 206, 215, 218, 219, 228, 228, 229, 238, 239, 250, 258, 265, 269, 272, 284, 286, 296, 299, 309, 311, 314, 339, 339, 353, 357, 364, 367, 389, 396, 405, 412, 436, 442, 453, 462, 497], "ζ = 1/2": [71, 71, 79, 79, 106, 106, 122, 122, 147, 147, 154, 154, 165, 165, 180, 180, 199, 199, 207, 207, 217, 217, 231, 231, 234, 234, 242, 242, 257, 257, 274, 274, 279, 279, 294, 294, 309, 309, 323, 323, 345, 345, 364, 364, 380, 380, 400, 400, 430, 430, 446, 446, 478, 478]}, "(0, 0, ζ)": {"ζ = 0": [0, 0, 0, 96, 97, 105, 107, 123, 128, 130, 142, 163, 172, 181, 191, 195, 196, 202, 203, 213, 214, 221, 225, 227, 230, 237, 243, 245, 251, 270, 273, 285, 287, 295, 296, 311, 311, 323, 326, 347, 349, 353, 356, 362, 362, 377, 391, 392, 399, 410, 438, 456, 462, 497], "ζ = 1/4*": [27, 29, 40, 81, 87, 96, 121, 128, 131, 139, 146, 155, 173, 177, 184, 192, 198, 200, 200, 212, 214, 217, 223, 226, 234, 237, 237, 246, 256, 273, 275, 280, 293, 300, 302, 308, 314, 327, 328, 339, 349, 352, 354, 358, 366, 375, 390, 391, 401, 408, 440, 449, 473, 494], "ζ = 1/2": [50, 50, 60, 60, 81, 81, 131, 131, 143, 143, 147, 147, 172, 172, 179, 179, 201, 201, 208, 208, 216, 216, 219, 219, 237, 237, 241, 241, 268, 268, 277, 277, 299, 299, 308, 308, 324, 324, 333, 333, 347, 347, 353, 353, 371, 371, 390, 390, 405, 405, 443, 443, 486, 486]}}, "density_of_states": {"bin_width_cm-1": 40, "percent_of_modes": [0, 4, 9, 10, 11, 13, 11, 11, 10, 9, 4, 7, 1]}, "mean_frequency_cm-1": 256, "mean_frequency_by_element_cm-1": {"Ca": 222, "Co": 227, "F": 272}, "debye_temperature_of_the_mean_frequency_K": 491, "widest_gap_cm-1": 0, "zero_point_energy_meV_per_atom": 47.6, "vibrational_free_energy_meV_per_atom": {"50 K": 47, "100 K": 45, "200 K": 34, "298 K": 13, "600 K": -91, "1000 K": -288}, "vibrational_entropy_J_per_K_mol_atoms": {"50 K": 1.6, "100 K": 6.2, "200 K": 16.3, "298 K": 24.4, "600 K": 40.6, "1000 K": 53.0}, "isochoric_heat_capacity_J_per_K_mol_atoms": {"50 K": 3.6, "100 K": 10.4, "200 K": 18.6, "298 K": 21.6, "600 K": 24.0, "1000 K": 24.6}, "isochoric_specific_heat_at_298_K_J_per_g_K": 0.77, "mean_on_site_force_constant_N_per_m": {"Ca": 140, "Co": 243, "F": 96}, "rms_displacement_along_one_axis_at_298_K_Å": {"Ca": 0.099, "Co": 0.096, "F": 0.115}, "rms_displacement_along_one_axis_at_0_K_Å": {"Ca": 0.05, "Co": 0.044, "F": 0.065}, "rms_displacement_by_axis_at_298_K_Å": {"Ca": {"a": 0.096, "b": 0.088, "c": 0.109}, "Co": {"a": 0.09, "b": 0.101, "c": 0.098}, "F": {"a": 0.114, "b": 0.111, "c": 0.117}}}, "ground_state": {"method": "r²SCAN+U", "program": "dft", "energy_above_hull_meV_per_atom": 81, "magnetic_order": "ferromagnetic", "kind_of_order_is_decided_in_this_method": false}, "notes_on_the_results": {"notes": ["The zone's boundary is listed only where a wave doubles the cell. The softest mode there has 49% of its kinetic energy on F, 28% on Ca and 23% on Co. F moves furthest.", "The spectrum has no gap wider than 6 cm⁻¹.", "The forces are those of its calculated ferromagnetic order at 0 K.", "The remaining notes are on the crystal's structure and ground state.", "The magnetic order is undecided, since the lowest states are too close to rank with confidence."]}, "run_times": {"this_property": ["r²SCAN+U single point (18 atoms, 48 k-points, spin-polarised): 74 s on 4 vCPUs (Intel Xeon).", "r²SCAN+U single point, 131 runs (spin-polarised): from 12 s (18 atoms, 48 k-points) to 2.2 min (36 atoms, 24 k-points) on 16 vCPUs, summing to 1.9 h.", "PBEsol+U single point, 4 runs (18 atoms, spin-polarised): from 13 s (24 k-points, light settings) to 23 s (36 k-points) on 4 vCPUs (Intel Xeon), summing to 72 s.", "PBEsol+U single point (18 atoms, 168 k-points, spin-polarised): 27 s on 16 vCPUs (Intel Xeon).", "PBEsol+U search for the lowest filling of the orbitals, 2 runs (18 atoms, 12 k-points, spin-polarised, light settings): 19 s to 1.9 min each on 4 vCPUs (Intel Xeon).", "PBEsol+U relaxation (18 atoms, 36 k-points, spin-polarised, 6 steps): 17 s on 16 vCPUs (Intel Xeon).", "PBEsol+U single point with band energies, 2 runs (18 atoms, 168 k-points, spin-polarised): 26 s (bands at 17 k-points) and 35 s (bands at 92 k-points) on 16 vCPUs (Intel Xeon).", "PBEsol+U DFPT permittivity and Born charges with their ground state (18 atoms, 36 k-points, further k-points of its own for the field's response, spin-polarised): 50 s on 16 vCPUs (AMD EPYC).", "phonopy, phonon spectrum and thermal properties from given force constants (18 atoms): 5 s on 4 vCPUs (AMD EPYC).", "phonopy, phonon density of states from given force constants (18 atoms): 3 s on 4 vCPUs (AMD EPYC).", "phonopy, phonon dispersion from given force constants (18 atoms): 2 s on 4 vCPUs (AMD EPYC).", "Together these used 32 vCPU-hours."]}}